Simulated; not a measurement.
{"formula": "CoAl2Se4", "space_group": "R-3m", "property": "orbital make-up of the electronic states", "method": {"name": "r²SCAN+rVV10, with Löwdin's projections of the states", "program": "our DFT code", "known_error": "In our tests on 61 crystals, our DFT code and VASP agreed within 0.05 eV on a centre and 1 point on a share nine times in ten, but another choice of orbitals often changes a share by 10 to 60% of itself, and typically moves a centre by 0.1 eV, or by 0.3 for an early metal's d and 0.7 for a metal's p."}, "notes": ["Our DFT code projects the states on free atoms' orbitals, made orthogonal by Löwdin's method, and our own script averages over energy, so counts and shares are approximate.", "A shell's centre is the mean energy of the middle 80% of its filled states, over all its element's atoms, and its marks are the means around their 10% and 90% points. Its count includes its share of the bonds, so a formally empty shell has one too.", "Energies are from the valence-band top, and states are counted down to −12 eV, or −17 for Al 3p and Se 4p. A shell may have gaps between its marks, so its centre is a mean and needn't be a level. Weight in a distant band can pull a mark far out, and the centre too.", "The shares of the highest filled and the lowest empty state are means over any states that are degenerate with them. Those within 0.3 eV can differ, since a flatter band nearby can outweigh that state.", "The rest of the states lies in shells that aren't named, such as most elements' outer s, or in no orbital, as between the atoms. Most metals' empty p shells aren't projected on, so their neighbours' counts and shares take in part of that weight.", "These states are calculated without spin–orbit coupling, which would split Se 4p.", "The remaining notes are on the crystal's structure and ground state.", "Without a U, the gap in r²SCAN+rVV10 of a compound with moments on an open d shell can be several times too narrow.", "r²SCAN+rVV10 can choose the wrong magnetic order, or give one to a crystal that really has none.", "r²SCAN puts the magnetic metals Cr, Fe and Co too low in energy beside many of their compounds, so this crystal's energy above the hull may be too high."], "caution": "The crystal's structure or ground state is in some doubt; see the notes after the results.", "structure": {"cell": {"a": 3.796, "c": 38.435}, "sites": [["Co", "3a", 0, 0, 0], ["Al", "6c", 0, 0, 0.2388], ["Se", "6c", 0, 0, 0.1229], ["Se", "6c", 0, 0, 0.2989]], "relaxed_in": "r²SCAN+rVV10", "starting_structure": "a calculated one from the Alexandria database"}, "values": {"filled_shells": {"Co 3d": {"electrons_per_atom": 7.4, "centre_eV": -2.69, "lower_mark_eV": -4.7, "upper_mark_eV": -0.8}, "Al 3p": {"electrons_per_atom": 1.6, "centre_eV": null, "lower_mark_eV": null, "upper_mark_eV": -2.9}, "Se 4p": {"electrons_per_atom": 4.7, "centre_eV": -3.77, "lower_mark_eV": -6.3, "upper_mark_eV": -1.5}}, "shares_within_0.3_eV_of_the_valence_band_top_percent": {"Se 4p": 56, "Co 3d": 38, "Al 3p": 3, "the rest": 3}, "shares_within_0.3_eV_of_the_conduction_band_bottom_percent": {"Co 3d": 88, "Se 4p": 5, "Al 3p": 1, "the rest": 5}, "shares_of_the_highest_filled_state_percent": {"Se 4p": 51, "Co 3d": 43, "Al 3p": 3, "the rest": 2}, "shares_of_the_lowest_empty_state_percent": {"Co 3d": 88, "Se 4p": 1, "the rest": 10}}, "ground_state": {"method": "r²SCAN+rVV10", "program": "our DFT code", "energy_above_hull_meV_per_atom": 42, "magnetic_order": "antiferromagnetic", "kind_of_order_is_decided_in_this_method": false}, "repeats": [{"of": "the analysis of the shells", "report": ["Where the record gives no value, any figure that this repeat has for it isn't a value either.", "Our own script projected VASP's r²SCAN+rVV10 states of our DFT code's structure on free atoms' orbitals, made orthogonal by Löwdin's method, so counts and shares are approximate.", "Filled states per atom, of the shells that this analysis covers, with their centre, and in brackets their mean energies around the 10% and the 90% mark: Co 3d, 7.4 electrons at −2.70 eV (−4.66 to −0.83); Al 3p, 1.6 electrons at −7.11 eV (−14.50 to −2.89); Se 4p, 4.7 electrons at −3.77 eV (−6.31 to −1.48).", "Energies are from the valence-band top, and states are counted down to −12 eV, or −17 for Al 3p and Se 4p. A shell may have gaps between its marks, and a little weight in a distant band can pull either one far out."]}, {"of": "the analysis of the band edges", "report": ["Where the record gives no value, any figure that this repeat has for it isn't a value either.", "Our own script projected VASP's r²SCAN+rVV10 states of our DFT code's structure on free atoms' orbitals, made orthogonal by Löwdin's method, so counts and shares are approximate.", "States within 0.3 eV of the valence-band top: 56% Se 4p, 38% Co 3d, 3% Al 3p and 3% in other orbitals. The highest filled state itself is 51% Se 4p, 43% Co 3d and 3% Al 3p.", "States within 0.3 eV of the conduction-band bottom: 88% Co 3d, 5% Se 4p, 1% Al 3p and 5% in other orbitals. The lowest empty state itself is 88% Co 3d, 1% Se 4p and 10% in other orbitals.", "The analysis covers only Co 3d, Al 3p and Se 4p, so any other shell, such as the s of Co, counts among the other orbitals, however large its part."]}], "notes_on_the_results": {"notes": ["Part of Al 3p lies far down, among the s bands, which pull its lower mark down to −14.5 eV, and can pull its centre too, which comes out at −7.13 eV, so neither is given as a value.", "The remaining notes are on the crystal's structure and ground state.", "The magnetic order is undecided, since the states that were compared may fill their orbitals differently.", "In its magnetic order, a distortion strains the crystal by up to 0.5% and shifts atoms by up to 0.02 Å, which is averaged out in the structure that is given."]}, "run_times": {"this_property": ["Our DFT code, r²SCAN+rVV10 single point with density of states (28 atoms, 80 k-points, 576-point k-mesh for the density of states, spin-polarised): 3.2 min on 16 vCPUs (AMD EPYC)."]}}